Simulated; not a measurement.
{"formula": "K2SiO2(NH2)2", "space_group": "P2_1/c", "property": "Bader charges", "method": {"name": "r²SCAN, with Bader's analysis of the density", "program": "our DFT code", "known_error": "In our tests on over 100 crystals, our DFT code's and VASP's mean charges of an element differed by 0.01 e in the median, and by about 0.3 e at most, in perchlorates, where our DFT code's match a calculation with all the electrons."}, "notes": ["A Bader charge is not an oxidation state: in a salt it's usually smaller, and in an alloy it also counts how the atoms share the space.", "Our own script averages the atoms' charges, and gives any maximum of the density on a bond between two like atoms of a non-metal or metalloid to those atoms.", "The remaining notes are on the crystal's structure and ground state.", "The gap in r²SCAN is typically 20 to 30% too narrow, by our tests."], "structure": {"cell": {"a": 6.621, "b": 9.942, "c": 7.582, "beta": 90.99}, "sites": [["K", "4e", 0.1523, 0.0647, 0.3403], ["K", "4e", 0.163, 0.6941, 0.5241], ["Si", "4e", 0.2885, 0.0768, 0.7543], ["O", "4e", 0.1016, 0.1661, 0.6816], ["O", "4e", 0.2803, 0.5792, 0.2001], ["N", "4e", 0.2857, 0.0951, 0.9863], ["N", "4e", 0.4734, 0.6384, 0.813], ["H", "4e", 0.246, 0.1878, 0.0327], ["H", "4e", 0.4124, 0.0687, 0.0552], ["H", "4e", 0.4449, 0.6219, 0.9432], ["H", "4e", 0.4483, 0.7378, 0.7872]], "relaxed_in": "r²SCAN", "starting_structure": "a calculated one from the Materials Project"}, "values": {"mean_charges_e": {"K": 0.85, "Si": 3.24, "O": -1.63, "N": -1.61, "H": 0.38}, "mean_basin_volumes_Å3": {"K": 18.9, "Si": 3.1, "O": 18.1, "N": 17.0, "H": 3.4}}, "ground_state": {"method": "r²SCAN", "program": "our DFT code", "energy_above_hull_meV_per_atom": 0, "magnetic_order": "none"}, "run_times": {"this_property": ["Our DFT code, r²SCAN single point with Bader charges (44 atoms, 80 k-points): 24 s on 16 vCPUs (AMD EPYC)."]}}